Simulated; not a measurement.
{"formula": "SrZnO2", "space_group": "P3_121", "property": "orbital make-up of the electronic states", "method": {"name": "r²SCAN, with Löwdin's projections of the states", "program": "our DFT code", "known_error": "In our tests on 61 crystals, our DFT code and VASP agreed within 0.05 eV on a centre and 1 point on a share nine times in ten, but another choice of orbitals often changes a share by 10 to 60% of itself, and typically moves a centre by 0.1 eV, or by 0.3 for an early metal's d and 0.7 for a metal's p."}, "notes": ["Our DFT code projects the states on free atoms' orbitals, made orthogonal by Löwdin's method, and our own script averages over energy, so counts and shares are approximate.", "A shell's centre is the mean energy of the middle 80% of its filled states, over all its element's atoms, and its marks are the means around their 10% and 90% points. Its count includes its share of the bonds, so a formally empty shell has one too.", "What a shell has below the lowest energy that is counted, as in the 2s bands of N, O and F, is left out, so its count can be short.", "In our tests against measurement (in arXiv:1505.05245 and arXiv:2007.11150), r²SCAN put the d states of Zn and Cd 1.6 to 3.2 eV too high.", "Energies are from the valence-band top, and states are counted down to −12 eV, or −17 for Zn 3d. A shell may have gaps between its marks, so its centre is a mean and needn't be a level. Weight in a distant band can pull a mark far out, and the centre too.", "The shares of the highest filled and the lowest empty state are means over any states that are degenerate with them. Those within 0.3 eV can differ, since a flatter band nearby can outweigh that state.", "The empty d shell of Sr is projected on for the shares, and not for the counts.", "The d shell of Sr is wide enough to take in part of the neighbours' states, so its weight in the filled states can be too high.", "The remaining notes are on the crystal's structure and ground state.", "The gap in r²SCAN is typically 20 to 30% too narrow, by our tests."], "caution": "Some of these results are doubtful; see the notes after them.", "values": {"filled_shells": {"Zn 3d": {"electrons_per_atom": 9.9, "centre_eV": -4.58, "lower_mark_eV": -5.4, "upper_mark_eV": -2.1}, "O 2p": {"electrons_per_atom": 5.4, "centre_eV": -1.82, "lower_mark_eV": -5.0, "upper_mark_eV": -0.3}}, "shares_within_0.3_eV_of_the_valence_band_top_percent": {"O 2p": 78, "Zn 3d": 17, "Sr 4d": 2, "the rest": 3}, "shares_within_0.3_eV_of_the_conduction_band_bottom_percent": {"O 2p": 9, "Sr 4d": 2, "Zn 3d": 2, "the rest": 88}, "shares_of_the_highest_filled_state_percent": {"O 2p": 75, "Zn 3d": 19, "Sr 4d": 4, "the rest": 2}, "shares_of_the_lowest_empty_state_percent": {"O 2p": 6, "Zn 3d": 2, "Sr 4d": 1, "the rest": 91}}, "structure": {"cell": {"a": 5.681, "c": 6.517}, "sites": [["Sr", "3a", 0.3485, 0, "1/3"], ["Zn", "3b", 0.4061, 0, "5/6"], ["O", "6c", 0.0986, 0.6866, 0.9464]], "relaxed_in": "r²SCAN", "starting_structure": "a calculated one from the Alexandria database"}, "ground_state": {"method": "r²SCAN", "program": "our DFT code", "energy_above_hull_meV_per_atom": 27, "magnetic_order": "none"}, "notes_on_the_results": {"notes": ["The rest of the states lies in shells that aren't named, such as most elements' outer s, or in no orbital, as between the atoms. At the conduction-band bottom it is so large that the named shells are a poor description. Most metals' empty p shells aren't projected on, so their neighbours' counts and shares take in part of that weight.", "The remaining notes are on the crystal's structure and ground state.", "The crystal lies 27 meV per atom above another structure of this formula, a measured one (COD 1540012) in space group Pnma."]}, "run_times": {"this_property": ["Our DFT code, r²SCAN single point with density of states, 2 runs (12 atoms, 100 k-points, 1,089-point k-mesh for the density of states): 16 to 19 s each on 16 vCPUs (AMD EPYC).", "Of these, the runs added for the analysis of the shells (methods run: r²SCAN) used 5.1 vCPU-minutes.", "Of these, the runs added for the analysis of the band edges (methods run: r²SCAN) used 4.3 vCPU-minutes.", "A calculation may also rest on runs that weren't added for it."]}}